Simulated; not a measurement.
{"fragment": "CH3CC", "formula": "C3H3", "covered_by": "Si*, 24 in the cell, or 15.2 a nm²", "face": "MnP-type RhSi(011)", "about": "Part of a network of reactions for the thermal atomic layer deposition of RhSi on itself. The slab was cut from the crystal at rev-vdW-DF2's lattice (a = 5.570, b = 3.107, c = 6.393 Å), and is 7.0 Å thick, with its lowest 50% of atoms held and Si outermost. In rev-vdW-DF2 it had the lowest surface energy of 38 endings of 9 low-index faces that aren't polar, each in its smallest cell, at chemical potentials midway between those of the film's equilibria with its two neighbouring solids. In rev-vdW-DF2's tests of this slab with Cl, CO and an adatom, a finer k-mesh than the energies' moved an energy of adsorption by up to 0.02 eV (1.2%), and more held layers by 0.05 eV (3.8%), where the percentages are of those energies' mean size. The film is taken to be this form of the crystal, though it may grow in another, or be amorphous.", "method": "Plane-wave PAW DFT in our DFT code. rev-vdW-DF2 made the structures and vibrations, from starts that learned potentials proposed, and r²SCAN+rVV10, optB88-vdW and RPBE are single points on those structures. optB88-vdW is close kin to rev-vdW-DF2, so their agreement shows little. RPBE has no dispersion, so it binds large fragments too weakly, to the slab and to each other. A star marks what is adsorbed. Energies are electronic, with no zero-point energy unless they say so. PET-MAD ran with D3 dispersion. The slab is Rh48Si48, with its lowest 48 atoms held, in a cell of 1.58 nm² by 27.5 Å, with a dipole correction. Its k-mesh is 2×2 shifted for structures and 2×2 shifted for energies, which are extrapolated from a Gaussian smearing of 0.2 eV. Each energy had a search for lower electronic states. rev-vdW-DF2's also tested for a magnet, and the other methods have spin only where it found one. In a bond or a structure the slab's atoms are marked (s) and the layer's (l), and z is from the slab's highest atom under the layer alone. Atoms count as bonded within 1.22 times the sum of their covalent radii plus 0.1 Å, and hollows of different stacking aren't told apart. Wavenumbers are with the slab held still, so by the reduced mass the stretch of a bond to one of its atoms is too low, by up to about half where that atom is much the lighter. The layer is held still too, so the stretch of a heavy atom's bond to one of its light atoms can be several times too low. The layer serves as the surface. Its atoms stay near their places in the lowest arrangement found in which all touch the slab, and none of the slab's moves by over about 1.8 Å. Each energy is taken against that layer alone. Whatever the equation names is added to the whole layer. Whether such a layer would form, or last at a process's temperature, isn't tested here.", "the_layer_alone_in_rev-vdW-DF2": {"copies_by_their_bonds": {"Si to 2 Rh and 1 Si": 8, "Si to 1 Si": 7, "Si to 1 Rh and 1 Si": 5, "Si to 1 Rh and 2 Si": 4}, "contacts_of_bonding_length_between_copies": {"Si–Si": 34}}, "known_errors": ["Against 9 binding energies of H, O and small molecules on Ru, Rh and Ir, derived from measurements, the mean absolute error was 0.33 eV (29% of the mean size) in rev-vdW-DF2, 0.49 (43%) in r²SCAN+rVV10, 0.33 (29%) in optB88-vdW and 0.29 (25%) in RPBE. In rev-vdW-DF2, all of them were too strong. RPBE's error is mostly that of NH₃ and two alkanes, which it binds too weakly or not at all. In rev-vdW-DF2, 7 differences between them of over 0.2 eV (0.61 on average) were 25% off, and 100% had the right sign. So rev-vdW-DF2 missed our pass mark (0.2 eV and 25%, with differences under 50% off and 85% right in sign). Trends between faces are barely tested. No measured case had a halogen, a precursor or a large ligand, or was on Mo or a compound.", "That check is of clean faces. Among spectators only two values were checked, water's binding among O on Ru and CO's barrier to burning among O on Rh (with 0.44 of a layer, against the measured 0.5), and the mean absolute error was 0.18 eV (20% of the mean size) in rev-vdW-DF2, 0.33 (37%) in r²SCAN+rVV10, 0.18 (21%) in optB88-vdW and 0.27 (30%) in RPBE. These are too few for a pass.", "A lower arrangement may exist. A fragment that is no step's reactant has seldom had such a start.", "Of 161 random states and tops on covered faces, a search twice as long from another seed found one lower by over 0.1 eV for 29 (18%), by 1.12 eV at most, and only a higher one for 25. It found one for 1 of the 2 that had none.", "In 14 random cases with no spin in the narrower cells, VASP's r²SCAN+rVV10 gave the saddles' heights over their two ends within 0.008 eV of this program's on average (1.0% of their mean size), and 0.04 eV at worst."], "search": "The learned potential PET-MAD relaxed 112 starts, and then 64 changes to the lowest. Another learned potential relaxed the lowest again, with more starts. DFT relaxed 5 of the proposed structures.", "reaction": "3 CH4(g) → CH3CC* + 4.5 H2(g)", "its_energy_eV": {"covered": {"rev-vdW-DF2": 3.32, "r²SCAN+rVV10": 3.71, "optB88-vdW": 3.29, "RPBE": 4.47, "range": "1.18 eV, 32% of their mean size (0.42 eV without RPBE)", "signs": "agree"}, "clean": {"rev-vdW-DF2": 3.64, "r²SCAN+rVV10": 3.96, "optB88-vdW": 3.66, "RPBE": 4.48}}, "rise_from_the_clean_face_eV": {"rev-vdW-DF2": -0.32, "r²SCAN+rVV10": -0.25, "optB88-vdW": -0.37, "RPBE": -0.01, "range": "0.36 eV, 152% of their mean size (0.12 eV without RPBE)", "signs": "too near zero to tell"}, "in_rev-vdW-DF2": {"bonded": "C to 3 Si; C to 2 Si", "bonded_on_the_clean_face": "C to 2 Rh and 1 Si; C to 1 Rh and 1 Si", "bonds_to_the_slab_Å": {"C1–Si(l)": [1.91, 2.02], "C1–Si(s)": [1.95], "C2–Si(l)": [1.9, 1.99]}, "own_bonds_Å": {"C1–C2": 1.52, "C2–C3": 1.53, "C3–H4": 1.1, "C3–H5": 1.1, "C3–H6": 1.1}, "bader_charge_e": -2.86, "bader_charges_e": {"C1": -1.71, "C2": -1.18, "C3": 0.02, "H4": -0.0, "H5": -0.0, "H6": 0.01}, "work_function_eV": {"the_layer_alone": 4.76, "with_it": 4.71}, "wavenumbers_cm-1": "177 211 227 343 456 490 615 649 886 1016 1055 1073 1349 1420 1424 2898 2954 2982", "structure_Å": "C1 0.00 0.00 1.82; C2 -0.84 1.22 2.19; C3 -1.15 1.35 3.69; H4 -1.85 2.16 3.90; H5 -1.58 0.41 4.07; H6 -0.22 1.54 4.25; Si(s) 0.57 0.33 -0.02; Si(l) -1.44 -1.41 1.61; Si(l) 1.60 -0.69 2.61; Si(l) -2.47 0.65 1.20; Si(l) -0.32 2.83 1.35"}, "run_times": ["a search for a fragment's layers with the learned potential PET-MAD (132 atoms): 6,828 s on 16 vCPUs (AMD EPYC).", "anneals by molecular dynamics, and relaxations with a learned potential, and not DFT (120 atoms): 67 s on one shared H100.", "relaxations with a learned potential, and not DFT, 2 runs (120 to 126 atoms): 1 to 12 s each on one shared H100.", "rev-vdW-DF2 relaxation of a slab in our DFT code, 10 runs (120 to 126 atoms): 104 to 386 s each on 16 vCPUs (AMD EPYC, Intel Xeon).", "rev-vdW-DF2 single point on a slab in our DFT code, with a search for lower electronic states, 4 runs (120 to 126 atoms): 88 to 606 s each on 16 vCPUs (AMD EPYC, Intel Xeon).", "a search for a fragment's poses with the learned potential PET-MAD (126 atoms): 843 s on 16 vCPUs (Intel Xeon).", "r²SCAN+rVV10 single point on a slab in our DFT code, with a search for lower electronic states, 2 runs (120 to 126 atoms): 208 to 304 s each on 16 vCPUs (AMD EPYC, Intel Xeon).", "optB88-vdW single point on a slab in our DFT code, with a search for lower electronic states, 2 runs (120 to 126 atoms): 79 to 121 s each on 16 vCPUs (Intel Xeon).", "RPBE single point on a slab in our DFT code, with a search for lower electronic states, 2 runs (120 to 126 atoms): 33 to 56 s each on 16 vCPUs (AMD EPYC).", "rev-vdW-DF2 force constants of an adsorbate by finite differences in our DFT code (126 atoms): 2,518 s on 16 vCPUs (Intel Xeon)."]}